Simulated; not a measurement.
{"formula": "La2NiCu2", "space_group": "C2/m", "property": "Bader charges", "method": {"name": "r²SCAN, with Bader's analysis of the density", "program": "our DFT code", "known_error": "In our tests on over 100 crystals, our DFT code's and VASP's mean charges of an element differed by 0.01 e in the median, and by about 0.3 e at most, in perchlorates, where our DFT code's match a calculation with all the electrons."}, "notes": ["Sites are numbered by element in the order of the structure's list, and are given only where an element's atoms differ by 0.05 e or more.", "A Bader charge is not an oxidation state: in a salt it's usually smaller, and in an alloy it also counts how the atoms share the space.", "Our own script averages the atoms' charges, and gives any maximum of the density on a bond between two like atoms of a non-metal or metalloid to those atoms.", "Electrons between the atoms, as in an electride, count as an atom's unless the density has a maximum there."], "structure": {"cell": {"a": 10.735, "b": 4.015, "c": 11.507, "beta": 117.96}, "sites": [["La", "4i", 0.0624, 0, 0.3607], ["La", "4i", 0.203, 0, 0.1178], ["Ni", "4i", 0.2641, 0, 0.6864], ["Cu", "4i", 0.3747, 0, 0.4167], ["Cu", "4i", 0.4958, 0, 0.1141]], "relaxed_in": "r²SCAN", "starting_structure": "a calculated one from the Alexandria database"}, "values": {"mean_charges_e": {"La": 1.28, "Ni": -0.87, "Cu": -0.85}, "charges_of_unlike_sites_e": {"La1": 1.37, "La2": 1.2, "Cu1": -0.68, "Cu2": -1.02}, "mean_basin_volumes_Å3": {"La": 24.1, "Ni": 19.0, "Cu": 21.1}}, "ground_state": {"method": "r²SCAN", "program": "our DFT code", "energy_above_hull_meV_per_atom": 7, "magnetic_order": "none"}, "run_times": {"this_property": ["Our DFT code, r²SCAN single point with Bader charges (10 atoms, 480 k-points): 27 s on 16 vCPUs (AMD EPYC)."]}}